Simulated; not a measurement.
{"formula": "Li2ThS3", "space_group": "C2/m", "property": "refractive index and optical absorption", "method": {"name": "r²SCAN by independent particles, moved to HSE06's gap, without excitons, local fields, phonons or spin–orbit coupling", "program": "dft", "known_error": "In our tests on 54 crystals with direct gaps over 1.2 eV, it missed the refractive index measured below the gap by 3% on average, while Abbe numbers were about a quarter too high, and absorption near the edge was often only half the measured."}, "notes": ["The onsets share the error of HSE06's gap. In our tests on 150 semiconductors to which it gave 1 to 4 eV, HSE06 missed the measured gap by 0.3 eV on average, and was up to about 1 eV too narrow in ionic ones.", "Coordinates of k are in the reciprocal axes of the conventional cell.", "The remaining notes are on the crystal's structure and ground state.", "The gap in r²SCAN is typically 20 to 30% too narrow, by our tests."], "values": {"refractive_index_at_long_wavelengths": 2.32, "electronic_permittivity": 5.39, "refractive_index_at_589_nm": 2.44, "refractive_index_at_589_nm_by_polarisation": {"perpendicular to the ab plane": 2.38, "along b": 2.47, "along a": 2.47}, "birefringence_at_long_wavelengths": 0.077, "birefringence_at_589_nm": 0.088, "abbe_number": 15, "onset_of_direct_absorption_at_1_per_μm_eV": 3.69, "onset_above_band_gap_eV": 0.32, "onset_of_direct_absorption_at_10_per_μm_eV": 3.97, "direct_absorption_at_589_nm_per_μm": 0, "efficiency_of_an_ideal_solar_cell_0.5_μm_thick_by_direct_absorption_percent": 0.7}, "structure": {"cell": {"a": 6.934, "b": 11.975, "c": 6.598, "beta": 110.56}, "sites": [["Li", "2a", 0, 0, 0], ["Li", "2d", 0, 0.5, 0.5], ["Li", "4g", 0, 0.3381, 0], ["Th", "4h", 0, 0.167, 0.5], ["S", "4i", 0.2462, 0, 0.756], ["S", "8j", 0.2471, 0.1685, 0.2485]], "relaxed_in": "r²SCAN", "starting_structure": "a guess, made by putting other elements into another crystal's structure, and relaxing or resizing it with learned potentials"}, "ground_state": {"method": "r²SCAN", "program": "dft", "energy_above_hull_meV_per_atom": 38, "magnetic_order": "none"}, "notes_on_the_results": {"notes": ["Every transition is moved up by 0.43 eV, which makes the least direct gap 3.40 eV, as in HSE06. The band gap in HSE06 is 3.37 eV, and without phonons nothing is absorbed between the two.", "The transition across r²SCAN's least direct gap, at the zone-boundary point k = (0, 1, 0), is forbidden or nearly so: its Kane energy 2|p|²/m is under 0.01 eV. The first transition at that point whose mean Kane energy is 1 eV or more lies 0.63 eV higher.", "Some polarisation reaches 1 per μm at 3.61 eV, and at 3.80 eV all of them do, a spread of 0.19 eV. The first polarisation lies at 34° from c and the last at 7° from a, 84° apart.", "Up to 10 eV, the mean ε₂, smoothed by 0.1 eV, has peaks of 7.4 at 5.1 eV and 9.1 at 8.1 eV.", "Spin–orbit coupling, which is left out, narrows the band gap by 0.05 eV, but hardly changes the least direct one."]}, "run_times": {"this_property": ["HSE06 single point with band energies (12 atoms, 36 k-points, bands at 4 k-points): 25 s on 16 vCPUs (Intel Xeon).", "r²SCAN single point with independent-particle optics (12 atoms, 80 k-points, 109 bands, k·p interpolation between the k-points): 92 s on 4 vCPUs (Intel Xeon).", "r²SCAN single point with independent-particle optics (12 atoms, 80 k-points, 1 k-point for the optics, 47 empty bands): 24 s on 4 vCPUs (Intel Xeon).", "Together these used 14 vCPU-minutes."]}}